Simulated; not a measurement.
{"formula": "Na(CH4ON2)Cl·H2O", "space_group": "C2", "property": "piezoelectric response", "method": {"name": "r²SCAN+rVV10, from the Berry phases and stresses of strained cells, the Born charges and the vibrations at Γ, at 0 K, with the response to a field in r²SCAN", "program": "dft", "known_error": "In our tests of r²SCAN on three crystals like wurtzite, d₃₃ was 2 to 20% from the measured one, and a soft crystal's coefficients, or those whose electrons' and atoms' parts largely cancel, can be much further off."}, "notes": ["The H nuclei's zero-point motion is left out, and can change the response greatly where a hydrogen bond is short or a group of atoms turns easily.", "The coefficients are the independent ones of one domain, in Voigt's notation, with x along a and y in the plane of a and b. e is for a held strain, and d for a free crystal. Both change sign in the inverted crystal.", "The remaining notes are on the crystal's structure and ground state.", "The gap in r²SCAN+rVV10 is typically 20 to 30% too narrow, by our tests."], "caution": "Some of these results are doubtful; see the notes after them.", "structure": {"cell": {"a": 18.275, "b": 5.074, "c": 6.353, "beta": 109.27}, "sites": [["Na", "4c", 0, 0, 0.2379], ["C", "4c", 0.1622, 0.7943, 0.1704], ["O", "2a", 0, 0.3517, 0], ["O", "2b", 0, 0.6836, 0.5], ["O", "4c", 0.0895, 0.8001, 0.0839], ["N", "4c", 0.1976, 0.6233, 0.3338], ["N", "4c", 0.2073, 0.963, 0.105], ["H", "4c", 0.0433, 0.4763, 0.0413], ["H", "4c", 0.0441, 0.563, 0.5461], ["H", "4c", 0.165, 0.4971, 0.389], ["H", "4c", 0.1823, 0.0683, 0.9642], ["H", "4c", 0.2559, 0.6006, 0.3861], ["H", "4c", 0.2343, 0.4527, 0.8289], ["Cl", "4c", 0.117, 0.2161, 0.6066]], "relaxed_in": "r²SCAN+rVV10", "starting_structure": "a measured one from the Crystallography Open Database"}, "values": {"largest_longitudinal_e_C_per_m2": 0.08, "largest_longitudinal_d_pC_per_N": null, "largest_shear_d_pC_per_N": null, "size_of_hydrostatic_d_pC_per_N": null, "largest_longitudinal_g_mV_m_per_N": null, "largest_thickness_coupling_k2_percent": 0.5, "largest_shear_thickness_coupling_k2_percent": null, "largest_clamped_film_e31f_C_per_m2": 0.12, "largest_harvesting_figure_GPa": 0.34, "e_C_per_m2": {"e14": 0.01, "e16": -0.01, "e21": -0.08, "e22": -0.05, "e23": 0.0, "e25": 0.07, "e34": 0.02, "e36": 0.04}, "d_pC_per_N": null, "elastic_constants_GPa": {"C11": 45.9, "C12": 14.7, "C13": 12.6, "C22": 27.6, "C23": 14.7, "C33": 31.1, "C44": 8.5, "C55": 11.6, "C66": 6.2, "C15": 11.4, "C25": 1.3, "C35": 3.7, "C46": -3.7}}, "ground_state": {"method": "r²SCAN+rVV10", "program": "dft", "energy_above_hull_meV_per_atom": 20, "magnetic_order": "none"}, "notes_on_the_results": {"notes": ["Strain coefficients, for a free crystal, as calculated but too unsure to count: d₁₄ = 1.0, d₁₆ = −0.5, d₂₁ = −4.6, d₂₂ = −0.2, d₂₃ = 0.7, d₂₅ = 10.7, d₃₄ = 5.7 and d₃₆ = 9.0 pC/N.", "The longitudinal e is largest in size along (x, y, z) = (−0.63, 0.68, 0.37), at −0.08 C/m². Of that, −0.07 comes from the electrons with the atoms held, and −0.01 from the atoms' shifts.", "A plate's most nearly longitudinal thickness vibration has a coupling k² of up to 0.5%, with the plate's normal along (x, y, z) = (−0.64, 0.68, 0.36). Along it, the static permittivity with the cell held is 4.2, and the stiffness against stretching is 30 GPa. A shear thickness vibration's k² is too unsure to count as a result, since a small error in the forces would change it by more than a quarter.", "In a film that its substrate holds in the plane, the transverse coefficient e₃₁,f, which is the charge on its faces for a stretch in the plane, is up to 0.12 C/m² in size, with the film's normal along (x, y, z) = (0.16, 0.90, 0.41). With that normal, e₃₁,f is −0.12 C/m² for a stretch along (x, y, z) = (0.94, −0.02, −0.33), against −0.01 for one across that. Of the −0.12, −0.10 comes from the electrons with the atoms held, and −0.02 from the atoms' shifts. The harvesting figure e₃₁,f²/ε is up to 0.34 GPa, with the normal along (x, y, z) = (0.17, 0.90, 0.41), where the film's relative permittivity is 4.4.", "The strain coefficients d are too unsure to count one by one, since together they would change by more than a quarter with C₁₁, C₂₂, … C₆₆ each 1 GPa stiffer and the vibrations stiffer by their likely error. Most of that change comes from the vibrations, the lowest of which is at 64 cm⁻¹. So stiffened, the largest longitudinal d would be 3.1 pC/N, a plate's largest voltage coefficient g would be 83.8 mV m/N and the largest shear coefficient would be 8.7 pC/N. The hydrostatic coefficient is too unsure to count as a result, since a small error in the forces would change it by more than a quarter. For a field along the polar axis, in whichever sense gives the larger result, the least of the three principal strain coefficients is −4.0 pC/N.", "No total e here reaches 0.1 C/m², and two programs' values can differ by 0.02 C/m², so e and the figures that follow from it are rough.", "Those oversensitive figures came out as follows: the shear k² 1.5%, the largest longitudinal d 4.8 pC/N, a plate's largest g 121.9 mV m/N, the largest shear coefficient 11.9 pC/N and the hydrostatic coefficient 4.0 pC/N.", "The remaining notes are on the crystal's structure and ground state.", "Its volume ends 6% smaller than in the measured structure from which it began. The calculation leaves out thermal and zero-point expansion."]}, "run_times": {"this_property": ["r²SCAN+rVV10 finite-difference Γ-point phonons with their ground state (26 atoms, 36 k-points): 4.0 min on 16 vCPUs (AMD EPYC).", "r²SCAN DFPT permittivity and Born charges with their ground state (26 atoms, 36 k-points, further k-points of its own for the field's response): 12 s on 16 vCPUs (AMD EPYC).", "r²SCAN+rVV10 single point with Berry-phase polarisation, 9 runs (26 atoms, 100 k-points): 8 to 18 s each on 16 vCPUs (AMD EPYC), summing to 1.7 min.", "Together these used 94 vCPU-minutes."]}}